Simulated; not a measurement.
{"series": "Loss of Et from MEt2 as a radical, in the gas", "what_changes": "the central atom, M", "about": "These values are gathered from the members' own records, and the series may have further members that aren't given here. A pair of members is compared in the methods that have both. The methods disagree on it if two put it in opposite orders, each by more than any stated margin, and it's otherwise too close to tell if one is within that margin. Signs are counted likewise. A percentage is null where the mean size is within the margin. Agreement between methods doesn't show that they're right.", "quantities": [{"quantity": "the reaction's enthalpy at 298 K, in kJ/mol", "methods_and_checks": [{"for": ["BeEt2", "MgEt2", "CaEt2", "SrEt2", "BaEt2", "ZnEt2", "CdEt2", "BEt2", "AlEt2", "GaEt2", "InEt2", "SiEt2", "GeEt2", "SnEt2", "PbEt2", "PEt2", "AsEt2", "SbEt2", "BiEt2", "SEt2", "SeEt2", "TeEt2"], "about": "Single points, in Gaussian bases, on PBE0-D3(BJ) structures, with shared vibrational and spin–orbit terms. CCSD(T) is in a triple-zeta basis, with MP2's correction to quadruple zeta. A member may never have been made. The check that follows covers only the members that are marked as within it. On 36 measured main-group bond enthalpies (nearly all to H, halogens or alkyls, and none of them to Ga or In), ωB97M-V is off by a mean of 10 kJ/mol (3.1%), and passes the marks that were set beforehand."}, {"for": ["TiEt2", "ZrEt2", "HfEt2", "TaEt2"], "about": "Single points, in Gaussian bases, on PBE0-D3(BJ) structures, with shared vibrational and spin–orbit terms. CCSD(T) is in a triple-zeta basis, with MP2's correction to quadruple zeta. A member may never have been made. The check that follows covers only the members that are marked as within it. On 30 measured transition metals' bond enthalpies (nearly all to F, Cl or methyl, and none of them to Zr or Hf), ωB97M-V is off by a mean of 18 kJ/mol (4.8%), and passes the marks that were set beforehand."}], "members": [{"member": "BeEt2", "ωB97M-V": 373.4, "PBE0-D3(BJ)": 343.6, "r²SCAN-D4": 326.8, "ωB97M(2)": 360.0, "CCSD(T)": 359.6}, {"member": "MgEt2", "ωB97M-V": 236.0, "PBE0-D3(BJ)": 211.8, "r²SCAN-D4": 199.8, "ωB97M(2)": 231.8, "CCSD(T)": 234.2}, {"member": "CaEt2", "ωB97M-V": 189.4, "PBE0-D3(BJ)": 167.7, "r²SCAN-D4": 167.6, "ωB97M(2)": 171.9, "CCSD(T)": 183.7}, {"member": "SrEt2", "ωB97M-V": 179.2, "PBE0-D3(BJ)": 158.9, "r²SCAN-D4": 156.8, "ωB97M(2)": 165.3, "CCSD(T)": 176.5}, {"member": "BaEt2", "ωB97M-V": 189.1, "PBE0-D3(BJ)": 173.0, "r²SCAN-D4": 166.9, "ωB97M(2)": 174.4, "CCSD(T)": 175.6}, {"member": "TiEt2", "note": "It's within the check. In ωB97M-V the doublet of TiEt is only 17 kJ/mol higher, which is too little to be sure of its spin.", "ωB97M-V": 239.9, "PBE0-D3(BJ)": 233.7, "r²SCAN-D4": 236.5, "ωB97M(2)": 245.0, "CCSD(T)": 259.8}, {"member": "ZrEt2", "note": "In ωB97M-V the broken-symmetry singlet (a mixture of spins, with ⟨S²⟩ = 0.74 in ωB97M-V) of ZrEt2 is only 1 kJ/mol higher, which is too little to be sure of its spin. The methods disagree on the spin of ZrEt: the quartet is lower in PBE0-D3(BJ) and r²SCAN-D4. Every value is for the doublet. Its own record has more doubts.", "ωB97M-V": 277.7, "PBE0-D3(BJ)": 296.8, "r²SCAN-D4": 288.9, "ωB97M(2)": 287.7, "CCSD(T)": 274.3}, {"member": "HfEt2", "ωB97M-V": 272.2, "PBE0-D3(BJ)": 274.5, "r²SCAN-D4": 269.5, "ωB97M(2)": 283.4, "CCSD(T)": 279.6}, {"member": "TaEt2", "note": "It's within the check.", "ωB97M-V": 299.9, "PBE0-D3(BJ)": 301.7, "r²SCAN-D4": 296.4, "ωB97M(2)": 318.7, "CCSD(T)": 304.1}, {"member": "ZnEt2", "note": "Bonds like this one missed the check: ωB97M-V puts the first bonds of ZnEt2, CdMe2 and HgMe2 15 to 26% over their measured values, and CCSD(T) is high too. ωB97M-V is 26% from this reaction's measured enthalpy, which is 219 kJ/mol by the data of Luo, Bond Dissociation Energies, CRC Handbook of Chemistry and Physics (2010), Tables 2 to 4. Either may be at fault.", "ωB97M-V": 275.3, "PBE0-D3(BJ)": 260.3, "r²SCAN-D4": 250.3, "ωB97M(2)": 283.2, "CCSD(T)": 290.4}, {"member": "CdEt2", "note": "Bonds like this one missed the check: ωB97M-V puts the first bonds of ZnEt2, CdMe2 and HgMe2 15 to 26% over their measured values, and CCSD(T) is high too.", "ωB97M-V": 234.0, "PBE0-D3(BJ)": 214.9, "r²SCAN-D4": 199.2, "ωB97M(2)": 233.4, "CCSD(T)": 231.8}, {"member": "BEt2", "ωB97M-V": 296.4, "PBE0-D3(BJ)": 325.8, "r²SCAN-D4": 321.5, "ωB97M(2)": 307.4, "CCSD(T)": 290.6}, {"member": "AlEt2", "ωB97M-V": 155.1, "PBE0-D3(BJ)": 173.5, "r²SCAN-D4": 175.0, "ωB97M(2)": 162.3, "CCSD(T)": 159.7}, {"member": "GaEt2", "ωB97M-V": 120.4, "PBE0-D3(BJ)": 126.8, "r²SCAN-D4": 124.8, "ωB97M(2)": 127.4, "CCSD(T)": 117.3}, {"member": "InEt2", "ωB97M-V": 94.6, "PBE0-D3(BJ)": 93.9, "r²SCAN-D4": 90.7, "ωB97M(2)": 95.8, "CCSD(T)": 85.5}, {"member": "SiEt2", "note": "It's within the check.", "ωB97M-V": 299.4, "PBE0-D3(BJ)": 281.9, "r²SCAN-D4": 267.1, "ωB97M(2)": 299.4, "CCSD(T)": 291.4}, {"member": "GeEt2", "note": "It's within the check.", "ωB97M-V": 254.4, "PBE0-D3(BJ)": 247.4, "r²SCAN-D4": 234.2, "ωB97M(2)": 261.4, "CCSD(T)": 256.7}, {"member": "SnEt2", "note": "It's within the check.", "ωB97M-V": 211.4, "PBE0-D3(BJ)": 204.3, "r²SCAN-D4": 190.4, "ωB97M(2)": 216.8, "CCSD(T)": 213.3}, {"member": "PbEt2", "note": "It's within the check.", "ωB97M-V": 161.5, "PBE0-D3(BJ)": 156.1, "r²SCAN-D4": 142.5, "ωB97M(2)": 166.5, "CCSD(T)": 165.2}, {"member": "PEt2", "note": "It's within the check.", "ωB97M-V": 280.9, "PBE0-D3(BJ)": 271.3, "r²SCAN-D4": 256.5, "ωB97M(2)": 278.3, "CCSD(T)": 270.6}, {"member": "AsEt2", "note": "It's within the check.", "ωB97M-V": 239.8, "PBE0-D3(BJ)": 235.8, "r²SCAN-D4": 222.7, "ωB97M(2)": 245.8, "CCSD(T)": 237.9}, {"member": "SbEt2", "note": "It's within the check.", "ωB97M-V": 210.1, "PBE0-D3(BJ)": 205.0, "r²SCAN-D4": 189.6, "ωB97M(2)": 214.7, "CCSD(T)": 208.9}, {"member": "BiEt2", "ωB97M-V": 155.0, "PBE0-D3(BJ)": 150.8, "r²SCAN-D4": 135.1, "ωB97M(2)": 159.6, "CCSD(T)": 156.3}, {"member": "SEt2", "ωB97M-V": 302.5, "PBE0-D3(BJ)": 293.0, "r²SCAN-D4": 275.0, "ωB97M(2)": 306.5, "CCSD(T)": 300.2}, {"member": "SeEt2", "note": "It's within the check.", "ωB97M-V": 261.9, "PBE0-D3(BJ)": 260.1, "r²SCAN-D4": 244.8, "ωB97M(2)": 273.2, "CCSD(T)": 269.0}, {"member": "TeEt2", "note": "It's within the check.", "ωB97M-V": 210.4, "PBE0-D3(BJ)": 209.5, "r²SCAN-D4": 192.7, "ωB97M(2)": 221.5, "CCSD(T)": 218.5}], "agreement": {"margin": 4.0, "all methods": {"on_each_member's_sign": {"agree": 26, "disagree": 0}, "on_each_pair's_order": {"agree": 289, "disagree": 14, "too_close_to_tell": 22}}, "PBE0-D3(BJ) against ωB97M-V": {"on_each_member's_sign": {"agree": 26, "disagree": 0}, "on_each_pair's_order": {"agree": 297, "disagree": 5, "too_close_to_tell": 23}, "mean_difference": -5.68, "mean_absolute_difference_as_percent_of_the_mean_size": 5.0, "mean_absolute_difference_in_changes_between_members_as_percent_of_their_mean_size": 20.7}, "r²SCAN-D4 against ωB97M-V": {"on_each_member's_sign": {"agree": 26, "disagree": 0}, "on_each_pair's_order": {"agree": 298, "disagree": 8, "too_close_to_tell": 19}, "mean_difference": -15.3, "mean_absolute_difference_as_percent_of_the_mean_size": 8.6, "mean_absolute_difference_in_changes_between_members_as_percent_of_their_mean_size": 25.3}, "ωB97M(2) against ωB97M-V": {"on_each_member's_sign": {"agree": 26, "disagree": 0}, "on_each_pair's_order": {"agree": 303, "disagree": 2, "too_close_to_tell": 20}, "mean_difference": 2.75, "mean_absolute_difference_as_percent_of_the_mean_size": 3.4, "mean_absolute_difference_in_changes_between_members_as_percent_of_their_mean_size": 13.4}, "CCSD(T) against ωB97M-V": {"on_each_member's_sign": {"agree": 26, "disagree": 0}, "on_each_pair's_order": {"agree": 300, "disagree": 3, "too_close_to_tell": 22}, "mean_difference": -0.354, "mean_absolute_difference_as_percent_of_the_mean_size": 2.7, "mean_absolute_difference_in_changes_between_members_as_percent_of_their_mean_size": 12.2}}}, {"quantity": "the length of the bond that breaks, in Å", "methods_and_checks": ["Relaxed in PBE0-D3(BJ), in the DFT code. On 33 measured gas-phase bond lengths, PBE0-D3(BJ) is off by a mean of 0.009 Å (0.5%), and passes the marks that were set beforehand."], "members": [{"member": "BeEt2", "PBE0-D3(BJ)": 1.688}, {"member": "MgEt2", "PBE0-D3(BJ)": 2.104}, {"member": "CaEt2", "PBE0-D3(BJ)": 2.344}, {"member": "SrEt2", "PBE0-D3(BJ)": 2.483}, {"member": "BaEt2", "PBE0-D3(BJ)": 2.595}, {"member": "TiEt2", "PBE0-D3(BJ)": 2.09}, {"member": "ZrEt2", "PBE0-D3(BJ)": 2.206}, {"member": "HfEt2", "PBE0-D3(BJ)": 2.164}, {"member": "TaEt2", "PBE0-D3(BJ)": 2.02}, {"member": "ZnEt2", "PBE0-D3(BJ)": 1.941}, {"member": "CdEt2", "PBE0-D3(BJ)": 2.13}, {"member": "BEt2", "PBE0-D3(BJ)": 1.545}, {"member": "AlEt2", "PBE0-D3(BJ)": 1.98}, {"member": "GaEt2", "PBE0-D3(BJ)": 2.0}, {"member": "InEt2", "PBE0-D3(BJ)": 2.22}, {"member": "SiEt2", "PBE0-D3(BJ)": 1.899}, {"member": "GeEt2", "PBE0-D3(BJ)": 1.995}, {"member": "SnEt2", "PBE0-D3(BJ)": 2.199}, {"member": "PbEt2", "PBE0-D3(BJ)": 2.288}, {"member": "PEt2", "PBE0-D3(BJ)": 1.847}, {"member": "AsEt2", "PBE0-D3(BJ)": 1.972}, {"member": "SbEt2", "PBE0-D3(BJ)": 2.174}, {"member": "BiEt2", "PBE0-D3(BJ)": 2.269}, {"member": "SEt2", "PBE0-D3(BJ)": 1.807}, {"member": "SeEt2", "PBE0-D3(BJ)": 1.952}, {"member": "TeEt2", "PBE0-D3(BJ)": 2.15}]}]}